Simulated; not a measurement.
{"formula": "CsTcO4", "space_group": "I4_1/a", "property": "refractive index and optical absorption", "method": {"name": "r²SCAN by independent particles, moved to HSE06's gap, without excitons, local fields, phonons or spin–orbit coupling", "program": "dft", "known_error": "In our tests on 54 crystals with direct gaps over 1.2 eV, it missed the refractive index measured below the gap by 3% on average, while Abbe numbers were about a quarter too high, and absorption near the edge was often only half the measured."}, "notes": ["The onsets share the error of HSE06's gap. In our tests on 35 oxides of early transition metals to which it gave over 4 eV, HSE06's gap was always wider than the measured one, mostly an edge of absorption, by 1.0 eV on average.", "Coordinates of k are in the reciprocal axes of the conventional cell.", "The remaining notes are on the crystal's structure and ground state.", "The gap in r²SCAN is typically 20 to 30% too narrow, by our tests."], "caution": "The crystal's structure or ground state is in some doubt; see the notes after the results.", "structure": {"origin_choice": 2, "cell": {"a": 5.989, "c": 14.245}, "sites": [["Cs", "4a", 0, 0.25, 0.125], ["Tc", "4b", 0, 0.25, 0.625], ["O", "16f", 0.0787, 0.029, 0.694]], "relaxed_in": "r²SCAN", "starting_structure": "a calculated one from the Open Quantum Materials Database"}, "values": {"refractive_index_at_long_wavelengths": 1.84, "electronic_permittivity": 3.37, "refractive_index_at_589_nm": 1.89, "refractive_index_at_589_nm_by_polarisation": {"across c": 1.89, "along c": 1.88}, "birefringence_at_long_wavelengths": 0.009, "birefringence_at_589_nm": 0.009, "abbe_number": 24, "onset_of_direct_absorption_at_1_per_μm_eV": 5.11, "onset_above_band_gap_eV": 0.04, "onset_of_direct_absorption_at_10_per_μm_eV": 5.16, "direct_absorption_at_589_nm_per_μm": 0, "efficiency_of_an_ideal_solar_cell_0.5_μm_thick_by_direct_absorption_percent": 0.0}, "ground_state": {"method": "r²SCAN", "program": "dft", "energy_above_hull_meV_per_atom": 5, "magnetic_order": "none"}, "notes_on_the_results": {"notes": ["Every transition is moved up by 1.05 eV, which makes the least direct gap 5.11 eV, as in HSE06. The band gap in HSE06 is 5.07 eV, and without phonons nothing is absorbed between the two.", "The transition across r²SCAN's least direct gap, at a point near k = (0.07, 0.05, 0), is weak: its Kane energy 2|p|²/m is 0.19 eV, as a mean over polarisations (0.00 across c and 0.58 along c). Several states lie at each end, and the Kane energy is summed over those at one end. The first transition at that point whose mean Kane energy is 1 eV or more lies 0.13 eV higher. But absorption is strong just above that gap, so the transition across the least direct gap doesn't describe the edge.", "The polarisations' onsets lie close together: their spread, from where one reaches 1 per μm to where all do, is 0.06 eV.", "Up to 12 eV, the mean ε₂, smoothed, has 6 peaks, of which the lowest in energy and the most prominent are 9.7 at 5.4 eV, 4.2 at 7.7 eV, 9.5 at 9.1 eV and 4.9 at 11.2 eV.", "The remaining notes are on the crystal's structure and ground state.", "The crystal lies 5 meV per atom above another structure of this formula, one from the Materials Project in space group Pnma."]}, "run_times": {"this_property": ["HSE06 single point with band energies (12 atoms, 32 k-points, bands at 4 k-points): 27 s on 16 vCPUs (AMD EPYC).", "r²SCAN single point with independent-particle optics, 2 runs (12 atoms, 75 k-points): 13 s (1 k-point for the optics, 36 empty bands) and 2.9 min (59 empty bands) on 4 vCPUs (AMD EPYC).", "Together these used 20 vCPU-minutes."]}}